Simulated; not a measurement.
{"formula": "Bi2ClF5", "space_group": "Immm", "property": "effective masses", "method": {"name": "r²SCAN without spin–orbit coupling or phonons, as the bare bands' conductivity masses, averaged over each edge's carriers at 300 K", "program": "The DFT code and BoltzTraP2 26.3.1", "known_error": "Without spin–orbit coupling, masses in compounds of Tl, Pb, Bi, Po or At can be far off, and in our tests on two lead chalcogenides were about four times the measured ones or more."}, "notes": ["A carrier's mass is the harmonic mean over directions.", "The distance to the next band is the least at one k-point, among the states within 0.1 eV of the edge.", "Spin–orbit coupling on its heavy atoms can change the masses markedly.", "Coordinates of k are in the reciprocal axes of the conventional cell.", "The remaining notes are on the crystal's structure and ground state.", "Without spin–orbit coupling, the gap in r²SCAN of a compound of Pb, Bi or Po can be far wider than the real one, as it is in PbTe and Bi₂Te₃.", "With spin–orbit coupling a gap in r²SCAN is usually too narrow, so it needn't be nearer the real one than the gap without."], "caution": "Some of these results are doubtful; see the notes after them.", "structure": {"cell": {"a": 3.867, "b": 7.215, "c": 9.126}, "sites": [["Bi", "4i", 0, 0, 0.2605], ["Cl", "2b", 0, 0.5, 0.5], ["F", "2c", 0.5, 0.5, 0], ["F", "8l", 0, 0.3224, 0.1789]], "relaxed_in": "r²SCAN", "starting_structure": "a calculated one from the Alexandria database"}, "values": {"electron_mass_mₑ": 0.47, "electron_masses_by_direction_mₑ": {"along c": 0.24, "along a": 0.52, "along b": 3.3}, "electron_density_of_states_mass_mₑ": 0.72, "effective_density_of_conduction_states_at_300_K_per_cm3": 1.5e+19, "conduction_bottom_at": "zone-boundary point k = (0, 0, 1)", "distance_to_the_next_conduction_band_eV": 1.17, "hole_mass_mₑ": 0.96, "hole_masses_by_direction_mₑ": {"along c": 0.41, "along a": 1.9, "along b": 5.7}, "hole_density_of_states_mass_mₑ": 1.8, "effective_density_of_valence_states_at_300_K_per_cm3": 6e+19, "valence_top_at": "Γ", "distance_to_the_next_valence_band_eV": 0.15}, "ground_state": {"method": "r²SCAN", "program": "dft", "energy_above_hull_meV_per_atom": 17, "magnetic_order": "none"}, "notes_on_the_results": {"notes": ["With spin–orbit coupling the conduction bottom is at Γ, so the electrons' masses may differ from these."]}, "run_times": {"this_property": ["r²SCAN single point with band energies, 2 runs (8 atoms, 80 k-points): 6 s (bands at 23 k-points) and 9 s (bands at 78 k-points) on 4 vCPUs (AMD EPYC).", "r²SCAN single point with band energies, 4 runs (8 atoms, 80 k-points): from 5 s to 9 s (both of those: bands at 320 k-points) on 16 vCPUs (AMD EPYC), summing to 29 s.", "BoltzTraP2, band interpolation and Boltzmann transport (8 atoms, 3 bands, 608 irreducible k-points): 52 s on 4 vCPUs (AMD EPYC).", "Together these used 12 vCPU-minutes."]}}